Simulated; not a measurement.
{"property": "the formation energy of a kink in a step, from a kinked vicinal face", "crystal": "bcc Ta", "terrace": "(110)", "step": "the step along [1-11]", "kinked_faces": "(13 11 -4) and (11 7 -2)", "series": ["Kinks in the step along [1-11] on Ta(110), by the kinks' spacing", "Kinks every 3 periods in the step along [1-11] between the (110) terraces of bcc crystals, by the crystal"], "method": "Plane-wave PAW DFT in VASP 6.6.1, in r²SCAN+rVV10, PBEsol, RPBE and LDA, with the dataset Ta_pv (made for PBE), a cutoff of 400 eV and 0.3 eV of first-order Methfessel–Paxton smearing, from which the energies are extrapolated to none. In rVV10, b is 11.95. PBEsol relaxed the atoms, keeping their symmetry, until no force passed 0.009 eV/Å, with rough real-space projectors and at least 8 k-points in the whole zone. Each method's energy is a single point on that structure, stretched to the method's own bulk lattice, on at least 42 k-points in PBEsol and as dense a mesh in the others. Each slab's energy includes a small correction for the truncation of its Ewald sum. The runs have no spin. There is no spin–orbit, zero-point or thermal term. No reconstruction was tried, though some real faces and edges have one.", "definitions": "At a kink a step moves sideways by one row of atoms. Its energy is that of a vicinal face with regularly kinked steps, less that of its terraces, from flat slabs, and less that of the same length of straight step, from a vicinal face with nearly the same terraces' width and thickness. It includes the kinks' interaction at this spacing. This step has 2 sorts of kink, and the value is their mean, which is half the energy of making a pair. The energy of one that turns one way, against one that turns the other, depends on our measuring the step's length by perpendicular projection. The distance between thermal kinks is an estimate for independent single kinks with no vibrational entropy: a × (1 + exp(ε/kT)/2), where a is the spacing of the edge's atoms and ε is the kink's energy. Each slab was cut from the bulk crystal with a centre of inversion, so that its two faces are alike, and no atom is held. Lengths are in Å, and atoms are listed from the outermost in. Neighbours are those within 3.41 Å as cut. An atom's move and the mean change in its distances to them are from the slab as cut. Its d centre is the mean energy of its filled d states, relative to the Fermi level.", "kink_energy_meV": {"r²SCAN+rVV10": 129, "PBEsol": 163, "RPBE": 115, "LDA": 186}, "changes_in_PBEsol's_kink_energy_in_numerical_checks": {"slabs about 12.5 Å thick in place of 18": "-16 meV (10%)", "a k-mesh about 1.25 times as coarse each way": "-9 meV (6%)"}, "trial_with_spin": "In r²SCAN+rVV10, on the relaxation's k-mesh and begun with 1 μB on each transition-metal atom, a thinner kinked slab kept up to 0.12 μB on an atom, and changed in energy by +0 meV for each kink, with its terrace and all that lies beneath.", "mean_distance_between_thermal_kinks_nm": {"25 °C": {"r²SCAN+rVV10": 22.0, "PBEsol": 81.0, "RPBE": 13.0, "LDA": 200.0}, "200 °C": {"r²SCAN+rVV10": 3.7, "PBEsol": 8.0, "RPBE": 2.7, "LDA": 14.0}, "400 °C": {"r²SCAN+rVV10": 1.6, "PBEsol": 2.6, "RPBE": 1.3, "LDA": 3.8}}, "straight_step's_energy_at_this_thickness_meV_per_period": {"r²SCAN+rVV10": 551, "PBEsol": 523, "RPBE": 461, "LDA": 527}, "in_PBEsol": {"kinked_slabs": [{"kinks'_spacing_ang": 9.5, "terraces'_mean_width_ang": 9.6, "missing_neighbours_per_kink_beyond_the_straight_step's": 1.33, "fall_in_the_kink's_energy_by_relaxation_meV": 185, "this_kink's_own_energy_meV": 193, "its_changes_in_numerical_checks": {"slabs about 12.5 Å thick in place of 18": "-11 meV (6%)", "a k-mesh about 1.25 times as coarse each way": "-8 meV (4%)"}, "face": "(13 11 -4)", "atoms": {"Ta": 93}, "thickness_in_the_terrace's_layers": 7.7, "cell_ang": [[9.847, 0.0, 0.0], [1.641, 9.57, 0.0], [0.0, 0.0, 29.3]], "upper_face's_atoms_that_lack_neighbours": ["Ta at 7.12 5.69 23.00; 7 neighbours; moved by +0.01 -0.12 -0.28; bonds -4.7%; d centre -1.48 eV", "Ta at 9.84 5.00 22.89; 8 neighbours; moved by -0.01 -0.06 -0.21; bonds -3.0%; d centre -1.54 eV", "Ta at 2.77 4.25 22.67; 8 neighbours; moved by +0.04 -0.06 -0.24; bonds -3.1%; d centre -1.50 eV", "Ta at 5.52 3.47 22.57; 9 neighbours; moved by +0.05 -0.09 -0.15; bonds -2.2%; d centre -1.55 eV", "Ta at 8.22 2.86 22.42; 10 neighbours; moved by +0.01 +0.05 -0.11; bonds -2.0%; d centre -1.65 eV", "Ta at 1.10 2.11 22.23; 10 neighbours; moved by +0.00 +0.04 -0.11; bonds -1.7%; d centre -1.61 eV", "Ta at 3.82 1.36 22.06; 10 neighbours; moved by -0.01 +0.04 -0.10; bonds -1.5%; d centre -1.57 eV", "Ta at 6.61 0.58 21.86; 10 neighbours; moved by +0.04 +0.02 -0.11; bonds -1.4%; d centre -1.54 eV", "Ta at 11.00 9.44 21.72; 10 neighbours; moved by +0.06 +0.06 -0.06; bonds -0.9%; d centre -1.52 eV", "Ta at 3.86 8.66 21.56; 10 neighbours; moved by +0.03 +0.03 -0.03; bonds -0.9%; d centre -1.51 eV", "Ta at 6.57 7.94 21.39; 11 neighbours; moved by +0.01 +0.06 -0.02; bonds -0.7%; d centre -1.60 eV", "Ta at 9.23 7.16 21.26; 12 neighbours; moved by -0.07 +0.03 +0.04; bonds -0.4%; d centre -1.68 eV", "Ta at 2.11 6.42 21.08; 12 neighbours; moved by -0.08 +0.04 +0.05; bonds -0.2%; d centre -1.65 eV", "Ta at 4.91 5.68 20.98; 13 neighbours; moved by -0.02 +0.05 +0.14; bonds -0.1%; d centre -1.76 eV"]}, {"kinks'_spacing_ang": 7.6, "terraces'_mean_width_ang": 9.0, "missing_neighbours_per_kink_beyond_the_straight_step's": 0.67, "fall_in_the_kink's_energy_by_relaxation_meV": 144, "this_kink's_own_energy_meV": 133, "its_changes_in_numerical_checks": {"slabs about 12.5 Å thick in place of 18": "-22 meV (16%)", "a k-mesh about 1.25 times as coarse each way": "-10 meV (8%)"}, "face": "(11 7 -2)", "atoms": {"Ta": 70}, "thickness_in_the_terrace's_layers": 7.8, "cell_ang": [[8.04, 0.0, 0.0], [4.02, 8.838, 0.0], [0.0, 0.0, 29.2]], "upper_face's_atoms_that_lack_neighbours": ["Ta at 8.10 4.95 22.85; 7 neighbours; moved by +0.06 -0.08 -0.33; bonds -5.1%; d centre -1.53 eV", "Ta at 5.45 4.09 22.74; 8 neighbours; moved by +0.09 -0.03 -0.19; bonds -2.9%; d centre -1.55 eV", "Ta at 2.68 3.24 22.48; 9 neighbours; moved by +0.00 +0.04 -0.21; bonds -2.5%; d centre -1.59 eV", "Ta at 8.03 2.32 22.34; 10 neighbours; moved by -0.01 +0.03 -0.10; bonds -1.8%; d centre -1.67 eV", "Ta at 5.35 1.42 22.11; 10 neighbours; moved by -0.01 +0.05 -0.08; bonds -1.4%; d centre -1.59 eV", "Ta at 2.71 0.54 21.89; 10 neighbours; moved by +0.03 +0.08 -0.05; bonds -1.0%; d centre -1.56 eV", "Ta at 4.05 8.44 21.66; 10 neighbours; moved by +0.03 +0.06 -0.03; bonds -0.8%; d centre -1.51 eV", "Ta at 9.41 7.50 21.45; 11 neighbours; moved by +0.03 +0.03 +0.01; bonds -0.2%; d centre -1.57 eV", "Ta at 6.68 6.57 21.22; 12 neighbours; moved by -0.02 +0.02 +0.03; bonds -0.3%; d centre -1.70 eV", "Ta at 4.02 5.66 21.00; 12 neighbours; moved by +0.00 +0.02 +0.05; bonds -0.2%; d centre -1.65 eV", "Ta at 9.38 4.73 20.60; 13 neighbours; moved by +0.00 +0.00 -0.09; bonds -1.1%; d centre -1.84 eV"]}], "straight_slab": {"terraces'_width_ang": 9.4, "face": "(4 3 -1)", "atoms": {"Ta": 27}, "thickness_in_the_terrace's_layers": 7.7, "cell_ang": [[2.843, 0.0, 0.0], [-0.948, 9.663, 0.0], [0.0, 0.0, 28.7]], "upper_face's_atoms_that_lack_neighbours": ["Ta at 1.00 4.77 22.50; 8 neighbours; moved by +0.06 -0.07 -0.21; bonds -3.2%; d centre -1.52 eV", "Ta at -0.02 2.29 21.96; 10 neighbours; moved by -0.02 +0.06 -0.12; bonds -1.8%; d centre -1.64 eV", "Ta at 1.01 9.36 21.38; 10 neighbours; moved by +0.06 +0.07 -0.05; bonds -0.9%; d centre -1.53 eV", "Ta at -0.04 6.71 20.84; 12 neighbours; moved by -0.04 +0.02 +0.05; bonds -0.2%; d centre -1.65 eV"]}}, "bulk_lattices_ang": {"r²SCAN+rVV10": {"a": 3.303}, "PBEsol": {"a": 3.282}, "RPBE": {"a": 3.339}, "LDA": {"a": 3.259}}, "doubts": ["Some of these results are doubtful; see the notes after them."], "notes_on_the_results": {"doubts": ["A numerical check moves PBEsol's 163 meV by 16 meV, so the values may be off by about as much."]}, "run_times": ["r²SCAN+rVV10 fit of a bulk lattice, in VASP (1 atoms): 131 s on 16 vCPUs (AMD EPYC).", "PBEsol fit of a bulk lattice, in VASP (1 atoms): 31 s on 16 vCPUs (AMD EPYC).", "RPBE fit of a bulk lattice, in VASP (1 atoms): 37 s on 16 vCPUs (AMD EPYC).", "LDA fit of a bulk lattice, in VASP (1 atoms): 33 s on 16 vCPUs (AMD EPYC).", "PBEsol relaxation of a slab, in VASP, 11 runs (3 to 27 atoms): 57 to 1,126 s each on 16 vCPUs (AMD EPYC, Intel Xeon).", "r²SCAN+rVV10 single point of a slab, in VASP, 10 runs (3 to 27 atoms): 293 to 3,660 s each on 16 vCPUs (AMD EPYC).", "PBEsol relaxation of a slab, in VASP, 4 runs (48 to 93 atoms): 925 to 2,355 s each on 32 vCPUs (AMD EPYC, Intel Xeon).", "r²SCAN+rVV10 single point of a slab, in VASP, 4 runs (65 to 93 atoms): 711 to 12,927 s each on 32 vCPUs (AMD EPYC, Intel Xeon).", "PBEsol single point of a slab, in VASP, 12 runs (3 to 27 atoms): 73 to 1,865 s each on 16 vCPUs (AMD EPYC, Intel Xeon).", "PBEsol single point of a slab, in VASP, 6 runs (48 to 93 atoms): 2,073 to 10,395 s each on 32 vCPUs (AMD EPYC, Intel Xeon).", "RPBE single point of a slab, in VASP, 10 runs (3 to 27 atoms): 98 to 2,108 s each on 16 vCPUs (AMD EPYC, Intel Xeon).", "RPBE single point of a slab, in VASP, 2 runs (70 to 93 atoms): 4,990 to 6,307 s each on 32 vCPUs (AMD EPYC, Intel Xeon).", "LDA single point of a slab, in VASP, 10 runs (3 to 27 atoms): 97 to 1,755 s each on 16 vCPUs (AMD EPYC).", "LDA single point of a slab, in VASP, 2 runs (70 to 93 atoms): 3,705 to 16,811 s each on 32 vCPUs (Intel Xeon)."]}